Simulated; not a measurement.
{"formula": "Sr4Ca3Zn2", "space_group": "C2/m", "property": "magnetic moments under pressure", "method": {"name": "r²SCAN, from cells of slightly less and more volume with the shape and atoms relaxed, at 0 K", "program": "dft", "known_error": "In our tests of r²SCAN on three strongly magnetic metals, the net moment's fall with pressure was within 12% of the measured one in two of them, but three times too small in YFe₂, and in 29 crystals whose d ln m/d ln V was 1 or more, another meta-GGA found no magnetic order in half, and typically differed by a factor of two in the rest."}, "notes": ["The remaining notes are on the crystal's structure and ground state.", "r²SCAN can give a metal moments that are too large, or that the real one lacks, and can choose the wrong order."], "values": {"log_moment_slope_with_log_volume": -0.28, "hydrostatic_bulk_modulus_GPa": 17.0}, "structure": {"cell": {"a": 19.21, "b": 4.292, "c": 10.147, "beta": 116.05}, "sites": [["Sr", "4i", 0.2298, 0, 0.1488], ["Sr", "4i", 0.378, 0, 0.6225], ["Ca", "2a", 0, 0, 0], ["Ca", "4i", 0.073, 0, 0.6982], ["Zn", "4i", 0.3974, 0, 0.0678]], "relaxed_in": "r²SCAN", "starting_structure": "a calculated one from the Alexandria database"}, "ground_state": {"method": "r²SCAN", "program": "dft", "energy_above_hull_meV_per_atom": 42, "magnetic_order": "ferromagnetic", "kind_of_order_is_decided_in_this_method": false}, "notes_on_the_results": {"notes": ["With 2% less and more volume (steps of 0.02 in ln V), and the shape and atoms relaxed, in the same magnetic order, the pressure changes by +0.35 and −0.33 GPa, which is a bulk modulus of 17.0 GPa. Each 1% of volume changes a by 0.36%, b by 0.34% and c by 0.34%, and the angles too.", "The integral of the spin density's size, which is 0.37 μB per atom, changes by +0.51% when squeezed and by −0.59% when stretched, so d ln m/d ln V is −0.28. The net moment changes by −0.029 and +0.029 μB per formula unit."]}, "run_times": {"this_property": ["r²SCAN relaxation in a fixed cell, 7 runs (9 atoms, 240 k-points, spin-polarised): from 54 s (2 steps) to 94 s (3 steps) on 16 vCPUs (AMD EPYC), summing to 8.6 min."]}}